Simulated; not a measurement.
{"formula": "BaPd3O4", "space_group": "Pm-3n", "property": "relaxed structure and formation energy", "method": {"name": "r²SCAN", "program": "dft", "known_error": "On oxides and halides in our tests, it missed measured formation enthalpies by 0.07 eV per atom and volumes by 1% on average. Its competing phases and elements may have used any of our builds. Put on one zero, their energies agreed within 0.13 meV per atom in nine of ten, but about one magnetic run in fifty ended in another state."}, "notes": ["A learned potential took the relaxation's first steps, and DFT finished it. No distortion of lower symmetry was looked for, except any that an order of spins or orbitals brings, so the crystal may be unstable against one.", "The hull is built from a list of measured and predicted phases of these elements, in the same method. Most of those were relaxed by a learned potential and then loosely by DFT, which in a few left the potential's cell as it was.", "In our tests the cohesive energies of 22 transition metals missed by 0.4 eV per atom on average, and a compound carries its elements' errors in proportion.", "The formation energy is relative to bcc Ba, fcc Pd (ferromagnetic in r²SCAN, unlike the real metal; the moments lower that metal by about 10 meV per Pd atom) and O₂ molecules.", "Our list of phases has no other structure of this formula, so none was compared."], "caution": "Some of these results are doubtful; see the notes after them.", "values": {"formation_energy_eV_per_atom": -1.159, "energy_above_hull_meV_per_atom": 46, "cohesive_energy_eV_per_atom": 4.37, "band_gap_eV": 0.0, "states_at_fermi_level_per_eV_per_atom": 0.15, "unenhanced_sommerfeld_coefficient_mJ_per_K2_per_mol_of_atoms": 0.36, "density_g_per_cm3": 8.11, "volume_Å3_per_atom": 13.32, "magnetic_order": "none", "dimensions_of_bonding": 3, "is_polar": false, "nearest_neighbours_Å": {"Pd–O": 2.11, "Ba–O": 2.59}, "neighbours": {"Ba": "8 O at 2.59 Å [BaO₈ cube]", "Pd": "4 O at 2.11 Å and 2 Pd at 2.99 Å [PdO₄ square]", "O": "3 Pd at 2.11 Å and 2 Ba at 2.59 Å"}, "shortest_distances_of_other_pairs_Å": {"Ba–Pd": 3.34}, "lowest_mixture_of_other_formulas": [{"formula": "PdO", "space_group": "P4_2/mmc", "share_of_atoms": 0.5, "formation_energy_eV_per_atom": -0.586, "structure_is_from": "the Materials Project"}, {"formula": "BaPdO2", "space_group": "Pnma", "share_of_atoms": 0.5, "formation_energy_eV_per_atom": -1.825, "structure_is_from": "our own calculations"}], "energy_above_that_mixture_meV_per_atom": 46}, "structure": {"cell": {"a": 5.974}, "sites": [["Ba", "2a", 0, 0, 0], ["Pd", "6c", 0.25, 0, 0.5], ["O", "8e", 0.25, 0.25, 0.25]], "relaxed_in": "r²SCAN", "before_relaxation": {"source": "a calculated one from the Alexandria database", "space_group": "Pm-3n", "cell": {"a": 6.06}, "sites": [["Ba", "2a", 0, 0, 0], ["Pd", "6c", 0.25, 0, 0.5], ["O", "8e", 0.25, 0.25, 0.25]]}}, "notes_on_the_results": {"notes": ["The states at the Fermi level are averaged over about 0.1 eV. Its bands overlap so little that this average may be what gives it most of them, so they and the Sommerfeld coefficient are only rough.", "Through its 8 O, Ba shares edges with 12 Pd, and corners with 8 Ba. Through its 4 O, Pd shares edges with 4 Ba, and corners with 8 Pd (Pd–O–Pd 120°).", "The relaxed crystal is itself among the listed phases, one built by analogy with a form of SrPd₃O₄.", "No lower state came from starting with parallel or opposed spins. The first, coarse run had moments, which died in the relaxation.", "It has no gap, as the valence and conduction bands overlap, by at least 0.11 eV.", "Its bands, in r²SCAN, touch or overlap only slightly, and that functional can close a real gap."]}, "run_times": {"relaxation_and_ground_state": ["The learned potential PET-MAD, first guess at the structure, which DFT may not use (16 atoms): 10 s on 4 vCPUs (AMD EPYC).", "r²SCAN single point, 9 runs (16 atoms): from 8 s (5×5×5 k-mesh, light settings) to 31 s (54 k-points, spin-polarised) on 4 vCPUs (Intel Xeon), summing to 2.4 min.", "r²SCAN single point, 3 runs (32 atoms, spin-polarised, light settings): from 13 s (4×4×4 k-mesh) to 20 s (54 k-points) on 16 vCPUs (Intel Xeon), summing to 48 s.", "r²SCAN relaxation, 2 runs (16 atoms, 256 k-points, spin-polarised, 4 steps): 7 to 14 s each on 16 vCPUs.", "r²SCAN single point with band energies, 2 runs (16 atoms, 256 k-points): 14 s (bands at 72 k-points) and 27 s (bands at 141 k-points) on 16 vCPUs (Intel Xeon).", "r²SCAN single point with band energies, 2 runs (16 atoms, 256 k-points): 16 s (bands at 15 k-points) and 16 s (bands at 6 k-points) on 4 vCPUs (Intel Xeon).", "Together these used 42 vCPU-minutes."]}}